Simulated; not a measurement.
{"formula": "TiTa3Se6", "space_group": "P6_322", "property": "relaxed structure and formation energy", "method": {"name": "r²SCAN", "program": "dft", "known_error": "On compounds other than oxides and halides in our tests, it missed measured formation enthalpies by 0.06 eV per atom and volumes by 1.6% on average. Its competing phases and elements may have used any of our builds. Put on one zero, their energies agreed within 0.13 meV per atom in nine of ten, but about one magnetic run in fifty ended in another state."}, "notes": ["A learned potential took the relaxation's first steps, and DFT finished it. No distortion of lower symmetry was looked for, except any that an order of spins or orbitals brings, so the crystal may be unstable against one.", "The values with spin–orbit coupling rest on a further run, with no atom moved and the spins started along c. All the others leave it out.", "The hull is built from a list of measured and predicted phases of these elements, in the same method. Most of those were relaxed by a learned potential and then loosely by DFT, which in a few left the potential's cell as it was.", "In our tests the cohesive energies of 22 transition metals missed by 0.4 eV per atom on average, and a compound carries its elements' errors in proportion.", "The states at the Fermi level are averaged over about 0.1 eV.", "A label such as Ta1 counts that element's sites, in the structure's order.", "The formation energy is relative to ω-Ti (lower in r²SCAN than its usual form), bcc Ta and trigonal Se.", "Our list of phases has no other structure of this formula, so none was compared.", "Without a U, r²SCAN can turn an insulating sulfide or selenide with moments into a metal, as r²SCAN did GaV₄S₈ in our tests, though most such metals had no gap in HSE06 either.", "r²SCAN can give a metal moments that are too large, or that the real one lacks, and can choose the wrong order."], "caution": "Some of these results are doubtful; see the notes after them.", "structure": {"cell": {"a": 6.005, "c": 13.156}, "sites": [["Ti", "2c", "1/3", "2/3", 0.25], ["Ta", "2a", 0, 0, 0], ["Ta", "4f", "1/3", "2/3", 0.0001], ["Se", "12i", 0.0034, 0.333, 0.8733]], "relaxed_in": "r²SCAN", "before_relaxation": {"source": "a guess, made by putting other elements into another crystal's structure, and relaxing or resizing it with learned potentials", "space_group": "P6_322", "cell": {"a": 6.026, "c": 12.935}, "sites": [["Ti", "2c", "1/3", "2/3", 0.25], ["Ta", "2a", 0, 0, 0], ["Ta", "4f", "1/3", "2/3", 0.0005], ["Se", "12i", 0.0043, 0.3331, 0.871]]}}, "values": {"formation_energy_eV_per_atom": -1.06, "energy_above_hull_meV_per_atom": 0, "cohesive_energy_eV_per_atom": 5.43, "band_gap_eV": 0.0, "states_at_fermi_level_per_eV_per_atom": 0.15, "unenhanced_sommerfeld_coefficient_mJ_per_K2_per_mol_of_atoms": 0.36, "density_g_per_cm3": 8.6, "volume_Å3_per_atom": 20.54, "magnetic_order": "ferromagnetic", "kind_of_order_is_decided_in_this_method": false, "net_moment_μB_per_formula_unit": 1.04, "formation_energy_with_spin_orbit_eV_per_atom": -1.054, "band_gap_with_spin_orbit_eV": 0.0, "states_at_fermi_level_with_spin_orbit_per_eV_per_atom": 0.18, "dimensions_of_bonding": 3, "is_polar": false, "nearest_neighbours_Å": {"Ti–Se": 2.59, "Ta–Se": 2.6}, "neighbours": {"Ti": "6 Se at 2.59 Å and 2 Ta at 3.29 Å [TiSe₆ octahedron, angles 85 to 95°]", "Ta1": "6 Se at 2.60 Å and 6 Ta at 3.47 Å [TaSe₆ trigonal prism]", "Ta2": "6 Se (3 at 2.60 and 3 at 2.62 Å), 1 Ti at 3.29 Å and 6 Ta at 3.47 Å [TaSe₆ trigonal prism]", "Se": "1 Ti at 2.59 Å and 3 Ta (2 at 2.60 and 1 at 2.62 Å)"}, "lowest_mixture_of_other_formulas": [{"formula": "TiTa4Se8", "space_group": "P6_3/mmc", "share_of_atoms": 0.894, "formation_energy_eV_per_atom": -1.048, "structure_is_by_analogy": true}, {"formula": "Ti3Se4", "space_group": "P6_3/m", "share_of_atoms": 0.073, "formation_energy_eV_per_atom": -1.366, "structure_is_from": "the Materials Project"}, {"formula": "Ta3Se", "space_group": "P4/nmm", "share_of_atoms": 0.033, "formation_energy_eV_per_atom": -0.407, "structure_is_from": "our own calculations"}], "energy_above_that_mixture_meV_per_atom": -10}, "notes_on_the_results": {"notes": ["Through its 6 Se, Ti shares faces with 2 Ta, and corners with 12 Ta. Through its 6 Se, Ta1 shares edges with 6 Ta, and corners with 6 Ti. Through its 6 Se, Ta2 shares a face with 1 Ti, edges with 6 Ta, and corners with 3 Ti.", "The relaxed crystal is itself among the listed phases, one built by analogy with a form of TiNb₃S₆.", "The magnetic order is undecided, since the lowest states are too close to rank with confidence.", "It has no gap, as the valence and conduction bands overlap, by at least 0.35 eV.", "With spin–orbit coupling it has no gap, as the valence and conduction bands, of both spins together, overlap by at least 0.37 eV. Without it there is none, as they overlap by at least 0.35 eV. The two overlaps come from different k-points, so a change in them needn't all be the coupling's."]}, "run_times": {"relaxation_and_ground_state": ["The learned potential PET-MAD, first guess at the structure, which DFT may not use (20 atoms): 10 s on 4 vCPUs (Intel Xeon).", "r²SCAN single point, 2 runs (20 atoms, spin-polarised): 1.9 min (50 k-points, light settings) and 1.9 min (32 k-points) on 4 vCPUs (Intel Xeon).", "r²SCAN single point, 3 runs (spin-polarised): from 52 s (20 atoms, 108 k-points, light settings) to 2.2 min (20 atoms, 324 k-points) on 16 vCPUs (Intel Xeon), summing to 4.7 min.", "r²SCAN relaxation, 4 runs (spin-polarised): from 40 s (20 atoms, 108 k-points, 6 steps) to 4.5 min (20 atoms, 120 k-points, 7 steps) on 16 vCPUs (Intel Xeon), summing to 13 min.", "r²SCAN single point, 3 runs (20 atoms, light settings): from 32 s (108 k-points) to 1.9 min (50 k-points, spin-polarised) on 4 vCPUs (Intel Xeon), summing to 4.3 min.", "r²SCAN single point, 13 runs (spin-polarised): from 28 s (20 atoms, 108 k-points, light settings) to 7.7 min (40 atoms, 120 k-points) on 16 vCPUs, summing to 34 min.", "r²SCAN single point with band energies, 2 runs (20 atoms, 240 k-points, spin-polarised): 2.8 min (bands at 19 k-points) and 2.9 min (bands at 142 k-points) on 16 vCPUs (Intel Xeon).", "r²SCAN single point with density of states (20 atoms, 75 k-points, 600-point k-mesh for the density of states, spin-polarised): 1.8 min on 16 vCPUs (Intel Xeon).", "r²SCAN+SOC single point with density of states (20 atoms, 75 k-points, 600-point k-mesh for the density of states): 6.2 min on 16 vCPUs (Intel Xeon).", "r²SCAN+SOC single point with band energies (20 atoms, 75 k-points, bands at 16 k-points): 2.4 min on 16 vCPUs (Intel Xeon).", "Together these used 19 vCPU-hours."]}}